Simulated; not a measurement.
{"subject": "Diffusion of Sc along the Σ3 (111)[1-10] symmetric tilt boundary of Cu (fcc)", "series": ["Solutes and the host's own atoms diffusing along the Σ3 (111)[1-10] symmetric tilt boundary of Cu (fcc), in which the moving element changes", "Diffusion of Sc along grain boundaries of Cu (fcc), in which the boundary changes", "Diffusion of Sc along the Σ3 (111)[1-10] symmetric tilt boundary of metals, in which the host changes"], "method": "Plane-wave PAW r²SCAN, at a cutoff of 450 eV, with no spin–orbit coupling, zero-point energy, tunnelling or entropy. The periodic cell has 144 sites and one defect, 8.8 Å from its images. Its size is fixed, as are the atoms at its second boundary, 12.4 Å away. The perfect crystal's cell has 108 sites, and meshes that are about as dense. A learned potential proposed the defect's forms and the hops between them, some of several atoms at once, within about 4.5 Å of the boundary. An optimiser of ours then relaxed on r²SCAN's forces the forms that might be lowest, and the forms and saddles of the lowest routes, aiming at 0.03 eV/Å, on 6 k-points and with a Gaussian smearing of 0.25 eV. Those runs had no spin. Hops in which atoms pass from site to site in a ring round the cell were left out. Each relaxed hop was traced from end to end, in steps that move no atom by more than about 1 Å, so a short one may have no points but its ends and its top. No frequencies were calculated. Each energy is a single point on 35 k-points, with a search for lower electronic states, extrapolated from a smearing of 0.15 eV. There the program solves a few k-points and interpolates to the rest, and the search's trials take a coarser mesh. The other methods are such single points on r²SCAN's deciding structures, on 35 k-points, scaled to their own volume of Cu: PBEsol (360 eV, lengths × 0.9964) and RPBE (360 eV, lengths × 1.0269). Lengths, charges and moments are r²SCAN's. A route is a chain of hops that carries Sc on without end, at least partly along the named direction, and its migration barrier is its highest point over that defect's lowest form. A guest and its vacancy or extra atom travel together, within about half the cell's width, so routes on which they part are left out. Each activation energy counts from the lowest state in its own cell, so where the boundary binds the mover it can have a higher one than the crystal and still carry more. An activation energy adds the cost of forming that defect from the lowest state of Sc in the same cell, with the host's atoms taken from or given to the perfect crystal.", "known_errors": "In random cases without a gap, a second search, twice as hard and on another potential, changed the easiest direction's value by 0.03 eV on average (2% of the mean value), and by over 0.1 eV in 4 of 32, and the other direction's by 0.02 eV on average (1% of the mean value), and by over 0.1 eV in 3 of 32. In tests, mostly of metals' grain boundaries, a new search in a cell of about twice the area changed the easiest direction's value by 0.15 eV on average (8% of the mean value), and by over 0.1 eV in 7 of 12, and the other direction's by 0.13 eV on average (6% of the mean value), and by over 0.1 eV in 3 of 11. One ordered boundary or interface at 0 K isn't a real one, which is more disordered and has many routes.", "lab_check": "This sort missed its lab check, of activation energies in metals. Differences between guests in one metal were off by 0.41 eV, or 148% of their measured size. Differences between metals' self-diffusion were off by 0.50 eV, or 54% of their measured size. Most guests' measurements are of the triple product, which includes segregation, and were compared with the route's top over the guest in the perfect crystal. The median of three of our higher-energy boundaries stood for a polycrystal. Each was taken in its easiest direction, though a real polycrystal needs the harder ones too.", "clean_boundary": {"method": "r²SCAN", "crystal": "fcc", "sigma": 3, "disorientation_deg": 60.0, "energy_J_m2": 0.024, "excess_volume_A": -0.0, "work_of_separation_J_m2": 3.15, "roomiest_hole_radius_A": 1.79, "roomiest_hole_radius_in_the_bulk_A": 1.79, "repeat_in_coincidence_cells": 1, "found_by": "A search of 3,379 trials on interatomic potentials, ranked by the learned PET-MAD, varied the grains' slide, the boundary's number of atoms and its repeat, at the crystal's composition. r²SCAN relaxed the lowest candidates, and this is the lowest of those that ended soundly, or the simplest that ties with it."}, "in_the_perfect_crystal": [{"defect": "Sc on a site", "searched": {"PET-MAD": {"starts": 5, "forms": 1}, "r²SCAN": {"forms": 1}}, "forms": [{"form": "A", "Sc": {"neighbours_A": {"Cu": [2.61, 2.61, 2.61, 2.61, 2.62, 2.62, 2.62, 2.62, 2.62, 2.62, 2.62, 2.62]}, "next_atom_beyond_those_A": 3.56, "Voronoi_volume_A3": 12.7, "from_the_nearest_Cu_site_A": 0.0, "Bader_charge_e": 1.51}, "over_the_lowest_form_eV": {"r²SCAN": 0.0}}], "lowest_form_over_the_lowest_state_of_Sc_here_eV": {"r²SCAN": 0.0, "PBEsol": 0.0, "RPBE": 0.0}}, {"defect": "Sc in place of Cu, with one Cu vacancy", "searched": {"PET-MAD": {"starts": 20, "forms": 6, "paths": 9}, "r²SCAN": {"forms": 2, "paths": 2}}, "forms": [{"form": "A", "Sc": {"neighbours_A": {"Cu": [2.54, 2.55, 2.55, 2.55, 2.62, 2.62, 2.74, 2.74, 2.74, 2.74, 2.85]}, "next_atom_beyond_those_A": 3.24, "Voronoi_volume_A3": 14.4, "from_the_nearest_Cu_site_A": 0.36, "Bader_charge_e": 1.55}, "emptiest_Cu_site_before_it_was_emptied": {"neighbours_A": {"Cu": [2.53, 2.53, 2.53, 2.53, 2.53, 2.53, 2.53, 2.53, 2.53, 2.53, 2.53, 2.53]}, "next_atom_beyond_those_A": 3.58, "Voronoi_volume_A3": 11.4}, "nearest_atom_to_that_site_now_A": 2.17, "Sc_to_that_A": 2.17, "over_the_lowest_form_eV": {"r²SCAN": 0.0}}, {"form": "B", "Sc": {"neighbours_A": {"Cu": [2.6, 2.61, 2.61, 2.61, 2.61, 2.62, 2.62, 2.62, 2.62, 2.62, 2.63, 2.63]}, "next_atom_beyond_those_A": 3.54, "Voronoi_volume_A3": 12.7, "from_the_nearest_Cu_site_A": 0.02, "Bader_charge_e": 1.51}, "emptiest_Cu_site_before_it_was_emptied": {"neighbours_A": {"Cu": [2.53, 2.53, 2.53, 2.53, 2.53, 2.53, 2.53, 2.53, 2.53, 2.53, 2.53, 2.53]}, "next_atom_beyond_those_A": 3.58, "Voronoi_volume_A3": 11.4}, "nearest_atom_to_that_site_now_A": 2.43, "Sc_to_that_A": 4.36, "over_the_lowest_form_eV": {"r²SCAN": 0.23}}], "lowest_form_over_the_lowest_state_of_Sc_here_eV": {"r²SCAN": 0.9, "PBEsol": 1.0, "RPBE": 0.81}, "main_hops": [{"hop": 1, "between_forms": ["A", "A"], "atoms_that_move_A": [["Sc", 1.8]], "Sc_at_the_top": {"neighbours_A": {"Cu": [2.46, 2.46, 2.46, 2.47, 2.8, 2.8, 2.8, 2.8]}, "next_atom_beyond_those_A": 3.28, "Voronoi_volume_A3": 15.5, "Bader_charge_e": 1.57}, "top_over_its_two_ends_eV": {"r²SCAN": [0.23, 0.23]}, "top_over_the_lowest_form_eV": {"r²SCAN": 0.23}}, {"hop": 2, "between_forms": ["A", "B"], "atoms_that_move_A": [["Cu", 2.41]], "Cu_at_the_top": {"neighbours_A": {"Cu": [2.33, 2.34, 2.34, 2.35]}, "next_atom_beyond_those_A": 2.7, "Voronoi_volume_A3": 14.4, "Bader_charge_e": 0.0}, "top_over_its_two_ends_eV": {"r²SCAN": [0.73, 0.5]}, "top_over_the_lowest_form_eV": {"r²SCAN": 0.73}}], "lowest_route_in_any_direction": {"hops_in_a_repeat": 7, "repeat_A": 2.53, "highest_hop": 2, "migration_barrier_eV": {"r²SCAN": 0.73, "PBEsol": 0.74, "RPBE": 0.61}}}, {"defect": "Sc as an interstitial, or on a site beside an interstitial Cu atom", "not_calculated": "The learned potential put this defect's forms, and any routes that it found, over 1 eV above another's."}], "at_the_boundary": [{"defect": "Sc on a site", "searched": {"PET-MAD": {"starts": 15, "forms": 3}, "r²SCAN": {"forms": 3}}, "forms": [{"form": "A", "Sc": {"height_A": 2.05, "neighbours_A": {"Cu": [2.6, 2.6, 2.6, 2.6, 2.6, 2.6, 2.62, 2.62, 2.62, 2.63, 2.63, 2.63]}, "next_atom_beyond_those_A": 3.55, "Voronoi_volume_A3": 12.6, "from_the_nearest_Cu_site_A": 0.02, "Bader_charge_e": 1.51}, "over_the_lowest_form_eV": {"r²SCAN": 0.0}}, {"form": "B", "Sc": {"height_A": 4.12, "neighbours_A": {"Cu": [2.6, 2.6, 2.6, 2.6, 2.6, 2.6, 2.62, 2.62, 2.62, 2.62, 2.62, 2.62]}, "next_atom_beyond_those_A": 3.55, "Voronoi_volume_A3": 12.6, "from_the_nearest_Cu_site_A": 0.01, "Bader_charge_e": 1.51}, "over_the_lowest_form_eV": {"r²SCAN": 0.02}}], "lowest_form_over_the_lowest_state_of_Sc_here_eV": {"r²SCAN": 0.0, "PBEsol": 0.0, "RPBE": 0.0}}, {"defect": "Sc in place of Cu, with one Cu vacancy", "searched": {"PET-MAD": {"starts": 59, "forms": 28, "paths": 102}, "r²SCAN": {"forms": 9, "paths": 3, "further_tops_looked_at": 12}}, "forms": [{"form": "A", "Sc": {"height_A": 1.69, "neighbours_A": {"Cu": [2.53, 2.53, 2.54, 2.54, 2.62, 2.62, 2.74, 2.74, 2.8, 2.8, 2.89, 3.18, 3.19]}, "next_atom_beyond_those_A": 3.61, "Voronoi_volume_A3": 14.5, "from_the_nearest_Cu_site_A": 0.44, "Bader_charge_e": 1.55}, "emptiest_Cu_site_before_it_was_emptied": {"height_A": 0.0, "neighbours_A": {"Cu": [2.53, 2.53, 2.53, 2.53, 2.53, 2.53, 2.53, 2.53, 2.53, 2.53, 2.53, 2.53]}, "next_atom_beyond_those_A": 3.58, "Voronoi_volume_A3": 11.4}, "nearest_atom_to_that_site_now_A": 2.09, "Sc_to_that_A": 2.09, "over_the_lowest_form_eV": {"r²SCAN": 0.0}}, {"form": "B", "Sc": {"height_A": 0.0, "neighbours_A": {"Cu": [2.53, 2.54, 2.55, 2.55, 2.62, 2.62, 2.73, 2.75, 2.75, 2.75, 2.83]}, "next_atom_beyond_those_A": 3.26, "Voronoi_volume_A3": 14.4, "from_the_nearest_Cu_site_A": 0.33, "Bader_charge_e": 1.55}, "emptiest_Cu_site_before_it_was_emptied": {"height_A": 0.0, "neighbours_A": {"Cu": [2.53, 2.53, 2.53, 2.53, 2.53, 2.53, 2.53, 2.53, 2.53, 2.53, 2.53, 2.53]}, "next_atom_beyond_those_A": 3.58, "Voronoi_volume_A3": 11.4}, "nearest_atom_to_that_site_now_A": 2.2, "Sc_to_that_A": 2.2, "over_the_lowest_form_eV": {"r²SCAN": 0.02}}, {"form": "C", "Sc": {"height_A": 2.37, "neighbours_A": {"Cu": [2.53, 2.53, 2.56, 2.56, 2.61, 2.62, 2.73, 2.73, 2.76, 2.77, 2.85, 3.22, 3.22]}, "next_atom_beyond_those_A": 3.63, "Voronoi_volume_A3": 14.4, "from_the_nearest_Cu_site_A": 0.4, "Bader_charge_e": 1.55}, "emptiest_Cu_site_before_it_was_emptied": {"height_A": 4.13, "neighbours_A": {"Cu": [2.53, 2.53, 2.53, 2.53, 2.53, 2.53, 2.53, 2.53, 2.53, 2.53, 2.53, 2.53]}, "next_atom_beyond_those_A": 3.57, "Voronoi_volume_A3": 11.4}, "nearest_atom_to_that_site_now_A": 2.13, "Sc_to_that_A": 2.13, "over_the_lowest_form_eV": {"r²SCAN": 0.03}}, {"form": "D", "Sc": {"height_A": 0.0, "neighbours_A": {"Cu": [2.6, 2.6, 2.61, 2.63, 2.63, 2.63, 2.63, 2.63, 2.63, 2.66, 2.66, 2.66]}, "next_atom_beyond_those_A": 3.54, "Voronoi_volume_A3": 12.9, "from_the_nearest_Cu_site_A": 0.01, "Bader_charge_e": 1.52}, "emptiest_Cu_site_before_it_was_emptied": {"height_A": 0.0, "neighbours_A": {"Cu": [2.53, 2.53, 2.53, 2.53, 2.53, 2.53, 2.53, 2.53, 2.53, 2.53, 2.53, 2.53]}, "next_atom_beyond_those_A": 3.58, "Voronoi_volume_A3": 11.4}, "nearest_atom_to_that_site_now_A": 2.38, "Sc_to_that_A": 5.04, "over_the_lowest_form_eV": {"r²SCAN": 0.14}}], "lowest_form_over_the_lowest_state_of_Sc_here_eV": {"r²SCAN": 0.85, "PBEsol": 0.95, "RPBE": 0.77}, "main_hops": [{"hop": 1, "between_forms": ["B", "B"], "atoms_that_move_A": [["Sc", 1.87]], "Sc_at_the_top": {"height_A": 0.0, "neighbours_A": {"Cu": [2.42, 2.47, 2.47, 2.49, 2.78, 2.79, 2.79, 2.79]}, "next_atom_beyond_those_A": 3.23, "Voronoi_volume_A3": 15.5, "Bader_charge_e": 1.57}, "top_over_its_two_ends_eV": {"r²SCAN": [0.27, 0.27]}, "top_over_the_lowest_form_eV": {"r²SCAN": 0.28}}, {"hop": 2, "between_forms": ["one that isn't listed", "B"], "atoms_that_move_A": [["Cu", 2.41]], "Cu_at_the_top": {"height_A": 0.0, "neighbours_A": {"Cu": [2.27, 2.37, 2.37, 2.37]}, "next_atom_beyond_those_A": 2.66, "Voronoi_volume_A3": 14.2, "Bader_charge_e": -0.01}, "top_over_the_lowest_form_eV": {"r²SCAN": 0.66}}, {"hop": 3, "between_forms": ["B", "D"], "atoms_that_move_A": [["Cu", 2.33]], "Cu_at_the_top": {"height_A": 0.0, "neighbours_A": {"Cu": [2.27, 2.36, 2.36, 2.36, 2.65, 2.65, 2.68, 2.68]}, "next_atom_beyond_those_A": 3.21, "Voronoi_volume_A3": 14.2, "Bader_charge_e": 0.04}, "top_over_its_two_ends_eV": {"r²SCAN": [0.72, 0.6]}, "top_over_the_lowest_form_eV": {"r²SCAN": 0.74}}], "lowest_route_along_[1-10]": {"hops_in_a_repeat": 10, "repeat_A": {"[1-10]": 2.53, "[11-2]": 0.0}, "highest_hop": 3, "migration_barrier_eV": {"r²SCAN": 0.74, "PBEsol": 0.74, "RPBE": 0.61}}, "lowest_route_along_[11-2]": {"hops_in_a_repeat": 10, "repeat_A": {"[1-10]": 1.26, "[11-2]": 2.19}, "highest_hop": 3, "migration_barrier_eV": {"r²SCAN": 0.74, "PBEsol": 0.74, "RPBE": 0.61}}}, {"defect": "Sc as an interstitial, or on a site beside an interstitial Cu atom", "not_calculated": "The learned potential put this defect's forms, and any routes that it found, over 1 eV above another's."}], "result": {"in the perfect crystal": {"carried_in_r²SCAN_by": "Sc in place of Cu, with one Cu vacancy", "activation_energy_eV": {"r²SCAN": 1.62, "PBEsol": 1.74, "RPBE": 1.42}}, "along [1-10]": {"carried_in_r²SCAN_by": "Sc in place of Cu, with one Cu vacancy", "activation_energy_eV": {"r²SCAN": 1.59, "PBEsol": 1.7, "RPBE": 1.38}}, "along [11-2]": {"carried_in_r²SCAN_by": "Sc in place of Cu, with one Cu vacancy", "activation_energy_eV": {"r²SCAN": 1.59, "PBEsol": 1.7, "RPBE": 1.38}}, "segregation_energy_eV_negative_if_bound": {"r²SCAN": 0.05, "PBEsol": 0.05, "RPBE": 0.04}, "easiest_top_over_the_lowest_state_in_the_perfect_crystal_eV": {"r²SCAN": 1.64, "PBEsol": 1.74, "RPBE": 1.42}, "easiest_direction_less_the_perfect_crystal_eV": {"r²SCAN": -0.03, "PBEsol": -0.04, "RPBE": -0.04}, "with_the_segregation_energy_counted": {"about": "That difference plus the segregation energy is the change in the activation energy of the flux of Sc, while it's dilute and in equilibrium with the perfect crystal. A strongly bound one soon fills its sites, and then gains less.", "easiest_direction_less_the_perfect_crystal_eV": {"PBEsol": 0.0, "RPBE": 0.0}}, "log10_rates": {"about": "The common logarithm of (kT/h) exp(−E/kT), per second, with that activation energy as E. The prefactor is assumed, and entropies and correlation are left out, so it may be off by a few powers of ten.", "at_100_C": {"easiest direction": {"r²SCAN": -8.6, "PBEsol": -10.1, "RPBE": -5.7, "spread": 4.4}, "perfect crystal": {"r²SCAN": -9.0, "PBEsol": -10.6, "RPBE": -6.3, "spread": 4.3}}, "at_400_C": {"easiest direction": {"r²SCAN": 1.2, "PBEsol": 0.4, "RPBE": 2.8, "spread": 2.4}, "perfect crystal": {"r²SCAN": 1.0, "PBEsol": 0.1, "RPBE": 2.5, "spread": 2.4}}}}, "structures": {"of": "Sc in place of Cu, with one Cu vacancy, at the boundary, relaxed in r²SCAN", "cell_A": [[7.5851, -4.3793, 0.0], [7.5851, 4.3793, 0.0], [0.0, 0.0, 24.7719]], "boundary_at_z_A": 12.39, "symbols": "Cu Cu Cu Cu Cu Cu Cu Cu Cu Cu Cu Cu Cu Cu Cu Cu Cu Cu Cu Cu Cu Cu Cu Cu Cu Cu Cu Cu Cu Cu Cu Cu Cu Cu Cu Cu Cu Cu Cu Cu Cu Cu Cu Cu Cu Cu Cu Cu Cu Cu Cu Cu Cu Cu Cu Cu Cu Cu Cu Cu Cu Cu Cu Cu Cu Cu Cu Cu Cu Cu Cu Cu Cu Cu Cu Cu Cu Cu Cu Cu Cu Cu Cu Cu Cu Cu Cu Cu Cu Cu Cu Cu Cu Cu Cu Cu Cu Cu Cu Cu Cu Cu Cu Cu Cu Cu Cu Cu Cu Cu Cu Cu Cu Cu Cu Cu Cu Cu Cu Cu Cu Cu Cu Cu Cu Cu Cu Cu Cu Cu Cu Cu Cu Cu Cu Cu Cu Cu Cu Cu Cu Cu Sc", "lowest_form_A": [[1.26, 0.0, 0.0], [3.79, -0.0, 0.0], [5.06, 2.19, 0.0], [5.06, -2.19, 0.0], [6.32, -0.0, 0.0], [7.58, 2.19, 0.0], [7.58, -2.19, 0.0], [8.85, 0.0, 0.0], [10.11, 2.19, 0.0], [10.11, -2.19, 0.0], [11.38, -0.0, 0.0], [13.91, -0.0, 0.0], [1.25, 1.45, 2.07], [2.5, 0.72, 4.13], [1.23, -0.02, 6.2], [1.2, 1.45, 8.26], [2.56, 0.76, 14.41], [1.3, 1.48, 16.5], [1.29, 0.02, 18.57], [2.54, 0.74, 20.64], [1.27, 1.47, 22.7], [3.78, 1.45, 2.07], [5.03, 0.72, 4.13], [3.76, -0.01, 6.2], [3.74, 1.43, 8.3], [5.04, 0.71, 10.35], [3.97, -0.02, 12.52], [5.12, 0.77, 14.51], [3.82, 1.48, 16.53], [3.82, 0.02, 18.58], [5.07, 0.74, 20.65], [3.8, 1.47, 22.71], [5.04, 3.64, 2.07], [6.3, 2.91, 4.13], [5.02, 2.17, 6.2], [5.01, 3.63, 8.26], [6.27, 2.9, 10.32], [5.07, 2.21, 12.41], [6.37, 2.96, 14.46], [5.1, 3.67, 16.54], [5.08, 2.21, 18.59], [6.34, 2.93, 20.65], [5.06, 3.66, 22.71], [5.04, -0.73, 2.06], [6.3, -1.47, 4.12], [5.02, -2.2, 6.18], [5.01, -0.74, 8.26], [6.29, -1.47, 10.32], [5.12, -2.19, 12.39], [6.36, -1.44, 14.45], [5.09, -0.71, 16.53], [5.09, -2.17, 18.59], [6.34, -1.45, 20.65], [5.07, -0.72, 22.71], [6.31, 1.45, 2.07], [7.56, 0.72, 4.12], [6.28, -0.02, 6.19], [6.28, 1.44, 8.26], [7.53, 0.7, 10.31], [6.4, 0.02, 12.4], [7.62, 0.78, 14.46], [6.36, 1.49, 16.54], [6.34, 0.02, 18.59], [7.6, 0.75, 20.65], [6.33, 1.47, 22.71], [7.57, 3.64, 2.06], [8.82, 2.91, 4.13], [7.55, 2.17, 6.19], [7.54, 3.63, 8.24], [8.74, 2.79, 10.26], [7.61, 2.25, 12.38], [8.89, 2.97, 14.42], [7.62, 3.68, 16.51], [7.61, 2.22, 18.58], [8.87, 2.94, 20.64], [7.59, 3.66, 22.7], [7.58, -0.74, 2.06], [8.83, -1.48, 4.13], [7.55, -2.2, 6.18], [7.54, -0.75, 8.24], [8.8, -1.41, 10.32], [7.67, -2.22, 12.37], [8.86, -1.42, 14.48], [7.61, -0.7, 16.53], [7.61, -2.17, 18.58], [8.86, -1.44, 20.64], [7.59, -0.72, 22.71], [8.84, 1.46, 2.06], [10.09, 0.72, 4.12], [8.82, -0.03, 6.18], [8.81, 1.41, 8.22], [10.09, 0.72, 10.32], [8.87, 0.08, 12.4], [10.15, 0.77, 14.45], [8.88, 1.49, 16.52], [8.87, 0.03, 18.59], [10.13, 0.75, 20.65], [8.86, 1.47, 22.71], [10.1, 3.64, 2.07], [11.35, 2.91, 4.12], [10.08, 2.17, 6.18], [10.07, 3.62, 8.26], [11.38, 2.86, 10.32], [10.12, 2.3, 12.37], [11.41, 2.92, 14.48], [10.15, 3.68, 16.5], [10.14, 2.21, 18.58], [11.39, 2.93, 20.64], [10.12, 3.66, 22.7], [10.1, -0.74, 2.06], [11.35, -1.47, 4.13], [10.08, -2.21, 6.2], [10.07, -0.76, 8.26], [11.35, -1.45, 10.35], [10.17, -2.01, 12.52], [11.43, -1.42, 14.51], [10.14, -0.7, 16.53], [10.14, -2.17, 18.58], [11.39, -1.45, 20.65], [10.12, -0.72, 22.71], [11.37, 1.46, 2.06], [12.62, 0.72, 4.12], [11.34, -0.02, 6.19], [11.33, 1.44, 8.24], [12.58, 0.71, 10.31], [11.42, 0.08, 12.4], [12.7, 0.75, 14.46], [11.42, 1.48, 16.53], [11.4, 0.02, 18.59], [12.66, 0.74, 20.65], [11.39, 1.47, 22.71], [13.9, 1.45, 2.06], [15.15, 0.72, 4.13], [13.87, -0.02, 6.19], [13.84, 1.46, 8.22], [15.0, 0.72, 10.26], [13.96, 0.02, 12.38], [15.22, 0.75, 14.42], [13.95, 1.48, 16.52], [13.94, 0.02, 18.58], [15.19, 0.74, 20.64], [13.92, 1.46, 22.71], [2.32, 0.62, 10.69]], "top_of_the_easiest_route_A": [[1.26, 0.0, 0.0], [3.79, 0.0, 0.0], [5.06, 2.19, 0.0], [5.06, -2.19, 0.0], [6.32, 0.0, 0.0], [7.58, 2.19, 0.0], [7.58, -2.19, 0.0], [8.85, 0.0, 0.0], [10.11, 2.19, 0.0], [10.11, -2.19, 0.0], [11.38, 0.0, 0.0], [13.91, 0.0, 0.0], [1.26, 1.46, 2.06], [2.53, 0.73, 4.11], [1.26, 0.0, 6.17], [1.24, 1.47, 8.2], [2.56, 0.8, 10.18], [2.56, 0.79, 14.59], [1.25, 1.47, 16.57], [1.26, 0.0, 18.6], [2.52, 0.73, 20.66], [1.26, 1.46, 22.71], [3.79, 1.46, 2.06], [5.05, 0.73, 4.12], [3.79, 0.0, 6.18], [3.8, 1.49, 8.17], [5.05, 0.8, 10.23], [5.05, 0.8, 14.54], [3.81, 1.49, 16.6], [3.79, 0.0, 18.6], [5.05, 0.73, 20.65], [3.79, 1.46, 22.71], [5.05, 3.65, 2.06], [6.32, 2.93, 4.11], [5.06, 2.2, 6.16], [5.06, 3.66, 8.24], [6.34, 2.93, 10.31], [5.06, 2.21, 12.39], [6.34, 2.93, 14.46], [5.06, 3.66, 16.54], [5.06, 2.2, 18.62], [6.32, 2.93, 20.66], [5.05, 3.65, 22.71], [5.05, -0.73, 2.06], [6.31, -1.46, 4.12], [5.04, -2.18, 6.19], [5.04, -0.73, 8.26], [6.26, -1.42, 10.37], [5.04, -2.42, 12.39], [6.26, -1.42, 14.4], [5.04, -0.73, 16.51], [5.04, -2.18, 18.58], [6.31, -1.46, 20.65], [5.05, -0.73, 22.71], [6.32, 1.46, 2.06], [7.58, 0.73, 4.12], [6.31, 0.0, 6.19], [6.33, 1.48, 8.22], [7.55, 0.7, 10.32], [5.03, -0.15, 12.38], [7.55, 0.7, 14.45], [6.33, 1.48, 16.55], [6.31, 0.0, 18.58], [7.58, 0.73, 20.65], [6.32, 1.46, 22.71], [7.58, 3.65, 2.06], [8.85, 2.92, 4.12], [7.58, 2.2, 6.17], [7.58, 3.66, 8.23], [8.84, 2.87, 10.25], [7.55, 2.1, 12.39], [8.84, 2.87, 14.52], [7.58, 3.66, 16.55], [7.58, 2.2, 18.6], [8.85, 2.92, 20.66], [7.58, 3.65, 22.71], [7.58, -0.73, 2.06], [8.84, -1.46, 4.11], [7.57, -2.18, 6.18], [7.56, -0.74, 8.27], [8.82, -1.48, 10.33], [7.52, -2.18, 12.39], [8.82, -1.48, 14.45], [7.56, -0.74, 16.5], [7.57, -2.18, 18.59], [8.84, -1.46, 20.66], [7.58, -0.73, 22.71], [8.85, 1.46, 2.06], [10.1, 0.73, 4.12], [8.83, -0.01, 6.18], [8.83, 1.44, 8.22], [10.09, 0.7, 10.3], [8.76, -0.05, 12.39], [10.09, 0.7, 14.47], [8.83, 1.43, 16.55], [8.83, -0.01, 18.6], [10.1, 0.73, 20.65], [8.84, 1.46, 22.71], [10.11, 3.65, 2.06], [11.37, 2.92, 4.12], [10.11, 2.19, 6.18], [10.11, 3.65, 8.24], [11.34, 2.98, 10.42], [10.11, 1.99, 12.39], [11.34, 2.98, 14.35], [10.11, 3.65, 16.54], [10.1, 2.19, 18.59], [11.37, 2.92, 20.65], [10.11, 3.65, 22.71], [10.11, -0.73, 2.06], [11.37, -1.46, 4.11], [10.1, -2.18, 6.16], [10.1, -0.74, 8.24], [11.38, -1.44, 10.29], [10.15, -2.11, 12.39], [11.38, -1.44, 14.48], [10.1, -0.74, 16.53], [10.1, -2.18, 18.61], [11.37, -1.46, 20.66], [10.11, -0.73, 22.71], [11.37, 1.46, 2.06], [12.64, 0.74, 4.12], [11.37, 0.0, 6.18], [11.36, 1.47, 8.27], [12.63, 0.72, 10.29], [11.38, -0.07, 12.39], [12.63, 0.72, 14.48], [11.36, 1.47, 16.5], [11.37, 0.0, 18.59], [12.64, 0.74, 20.65], [11.37, 1.46, 22.71], [13.9, 1.46, 2.06], [15.17, 0.74, 4.12], [13.9, 0.01, 6.18], [13.88, 1.48, 8.24], [15.15, 0.75, 10.28], [13.95, -0.06, 12.39], [15.15, 0.75, 14.5], [13.88, 1.48, 16.53], [13.9, 0.01, 18.59], [15.17, 0.74, 20.65], [13.9, 1.46, 22.71], [1.54, -0.04, 12.38]]}, "run_times": ["search for forms and paths on the learned potential PET-MAD, 13 runs (107 to 144 atoms): 2 to 2,975 s each on 8 vCPUs (AMD EPYC, Intel Xeon).", "search for forms and paths on the learned potential PET-MAD, 2 runs (143 to 145 atoms): 406 to 4,661 s each on 16 vCPUs (AMD EPYC, Intel Xeon).", "force constants on the learned potential PET-MAD, from which DFT's optimiser starts, 8 runs (143 to 144 atoms): 48 to 115 s each on 8 vCPUs (AMD EPYC, Intel Xeon).", "r²SCAN relaxations of forms, paths and saddles in the DFT code, 9 runs (143 to 144 atoms): 11 to 119 s each on one H100.", "r²SCAN single point, with a search for lower electronic states, in the DFT code, 14 runs (107 to 144 atoms): 34 to 62 s each on one H100.", "PBEsol stresses of the perfect crystal, for its lattice, in the DFT code (1 atoms): 4 s on 16 vCPUs (AMD EPYC).", "PBEsol single point, with a search for lower electronic states, in the DFT code, 5 runs (143 to 144 atoms): 25 to 27 s each on one H100.", "RPBE stresses of the perfect crystal, for its lattice, in the DFT code (1 atoms): 5 s on 16 vCPUs (AMD EPYC).", "RPBE single point, with a search for lower electronic states, in the DFT code, 5 runs (143 to 144 atoms): 26 to 38 s each on one H100.", "r²SCAN single point, with a search for lower electronic states, in the DFT code, 2 runs (108 to 144 atoms): 371 to 880 s each on 16 vCPUs (AMD EPYC).", "PBEsol single point, with a search for lower electronic states, in the DFT code (144 atoms): 567 s on 16 vCPUs (AMD EPYC).", "RPBE single point, with a search for lower electronic states, in the DFT code (144 atoms): 441 s on 16 vCPUs (AMD EPYC).", "r²SCAN relaxations of forms, paths and saddles in the DFT code, 5 runs (107 to 108 atoms): 227 to 389 s each on 8 vCPUs (AMD EPYC 9755).", "PBEsol single point, with a search for lower electronic states, in the DFT code, 4 runs (107 to 108 atoms): 311 to 665 s each on 8 vCPUs (AMD EPYC, AMD EPYC 9755).", "RPBE single point, with a search for lower electronic states, in the DFT code, 4 runs (107 to 108 atoms): 339 to 657 s each on 8 vCPUs (AMD EPYC, AMD EPYC 9755)."]}